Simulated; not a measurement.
{"material": "amorphous Ta₆₀Al₂₄Ge₁₆ oxide", "family": "optical oxide films and glasses", "design": {"base": "Ta", "second": "Al", "second_percent": 24, "third": "Ge", "third_percent": 16, "fourth": null, "fourth_percent": 0}, "nominal_atomic_percent": {"Al": 7.55, "Ge": 5.03, "O": 68.55, "Ta": 18.87}, "method": "One cell of this glass, which learned potentials quenched from the melt and DFT then relaxed. One cell's values scatter about the glass's. Springs kept the hot anions from pairing. So fast a quench leaves more disorder than a real glass has, and the composition may really crystallise or unmix. VASP then calculated the cells in r²SCAN+rVV10 at one k-point, without spin. A learned potential proposes how the ions follow a strain or a field, and directions in which it slides are pinned. That can leave one cell's modulus a fifth too high. The moduli are Voigt's averages, an upper bound. Neighbours are counted within 1.32 times the cation's usual distance to its three nearest anions, and their means are over the cations. The mean bond length averages each kind of bond's median. The formation energy is from the elements' crystals and molecules, with no correction. The electrons' responses are plain r²SCAN's. The spectrum is of independent electrons on a finer mesh, with the empty bands raised by HSE06's shift. Tauc's line is fitted where α is 30,000 to 200,000 per cm, and no gap is given where it ends well below the cells' lowest transitions. The index is at 633 nm, from ε∞ in a finite field, with that spectrum's dispersion.", "check_against_measurements": {"summary": "Against measurements on dense films and bulk glasses of oxides and oxynitrides, this method's mean error, and its root-mean-square error in a change, were: density 1% low and 5% (45 cases); Young's modulus 18% low and 21% (29 cases); index 1% high and 3% (34 cases); dielectric constant κ 3% low and 37% (76 cases); Tauc gap 13% low and 23% (31 cases, and 1 with no value). Over amorphous materials of all sorts, they were 1% high and 2% for 50 bond lengths, and 1% high and 13% for 53 coordination numbers. No formation energy or thermal conductivity was compared.", "properties": {"density": {"bar": "met", "least_change_taken_as_resolved": "12%"}, "Young's modulus": {"bar": "missed, with an error in a change of 21% (23% among films), against a bar of 11% and 64% for predicting no change", "least_change_taken_as_resolved": "26%"}, "refractive index": {"bar": "missed, with an error in a change of 4.1% among films, against a bar of 3.5% and 19% for predicting no change", "least_change_taken_as_resolved": "7%"}, "dielectric constant κ": {"bar": "missed, with an error in a change of 37% (45% among films), against a bar of 15% and 90% for predicting no change", "least_change_taken_as_resolved": "57%"}, "Tauc gap": {"bar": "missed, with an error in a change of 23%, against a bar of 9% and 39% for predicting no change", "least_change_taken_as_resolved": "26%"}, "mean bond length": {"bar": "missed, with an error in a change of 2.7% among films, against a bar of 2% and 22% for predicting no change", "least_change_taken_as_resolved": "4%"}, "mean coordination number": {"bar": "missed, with an error in a change of 13% (15% among films), against a bar of 10% and 69% for predicting no change", "least_change_taken_as_resolved": "17%"}}}, "atoms_in_the_cell": {"Al": 7, "Ge": 5, "O": 68, "Ta": 19}, "density_g_per_cm3": 6.092, "youngs_modulus_gpa": 96.611, "mean_coordination": 5.161, "mean_bond_length_angstrom": 1.9, "formation_energy_ev_per_atom": -2.858, "bulk_modulus_gpa": 68.667, "shear_modulus_gpa": 38.171, "failures": [], "structure_from_the_learned_potential": {"cubic_cell_side_angstrom": 11.167, "positions_angstrom": {"Al": [[1.304, 10.724, 3.499], [5.736, 4.586, 7.96], [7.095, 5.888, 5.376], [2.607, 1.797, 5.555], [10.058, 6.577, 1.137], [4.417, 1.449, 8.169], [4.14, 4.83, 5.8]], "Ge": [[9.593, 10.593, 4.698], [4.681, 3.218, 10.48], [10.773, 0.568, 1.238], [6.906, 1.707, 6.556], [5.54, 9.866, 7.495]], "O": [[9.976, 2.001, 0.699], [10.374, 0.746, 9.14], [2.401, 5.886, 1.104], [5.904, 4.914, 6.176], [1.257, 2.592, 8.145], [6.323, 6.664, 0.222], [9.934, 6.519, 2.898], [9.082, 7.98, 0.696], [9.631, 10.484, 1.506], [0.818, 2.078, 5.294], [2.154, 9.928, 2.145], [4.261, 4.388, 4.107], [2.829, 2.227, 3.831], [8.23, 3.731, 10.594], [0.396, 7.535, 1.055], [10.875, 4.88, 0.649], [1.906, 3.612, 2.169], [5.754, 2.594, 7.596], [7.123, 0.218, 1.334], [5.37, 4.845, 1.976], [2.705, 0.305, 9.831], [8.731, 6.745, 9.665], [6.829, 11.079, 6.893], [8.707, 0.666, 3.801], [8.499, 5.502, 1.061], [3.299, 6.34, 5.511], [8.463, 1.884, 7.268], [4.555, 10.679, 0.426], [8.833, 9.326, 8.217], [1.136, 2.567, 10.775], [1.347, 5.533, 7.065], [8.444, 9.219, 4.645], [4.037, 5.072, 7.777], [5.61, 9.039, 5.84], [4.187, 7.524, 2.132], [5.756, 1.938, 10.877], [1.187, 10.934, 7.868], [1.994, 4.888, 9.757], [0.792, 11.164, 0.086], [2.663, 8.595, 11.113], [10.245, 3.604, 3.02], [7.747, 0.45, 9.545], [7.755, 2.808, 2.208], [7.814, 7.18, 6.371], [7.043, 9.479, 10.775], [3.589, 3.531, 0.59], [0.563, 1.04, 2.682], [3.676, 2.72, 9.129], [1.657, 7.382, 3.577], [11.018, 9.954, 4.011], [6.58, 2.009, 4.894], [0.864, 4.723, 4.469], [5.234, 0.017, 8.877], [6.382, 6.869, 4.023], [6.999, 5.756, 8.442], [5.714, 4.451, 9.838], [3.806, 9.482, 7.602], [5.211, 1.994, 2.585], [9.797, 10.961, 6.363], [3.498, 0.846, 6.808], [6.877, 8.512, 2.312], [2.268, 11.024, 4.949], [6.25, 8.528, 8.403], [8.42, 4.906, 4.849], [1.56, 8.516, 6.228], [10.693, 6.64, 5.519], [3.076, 3.397, 6.278], [6.23, 10.649, 3.716]], "Ta": [[1.054, 1.202, 9.394], [8.091, 9.401, 1.121], [7.457, 5.502, 10.39], [6.669, 8.941, 4.326], [6.955, 1.238, 3.132], [2.338, 10.176, 6.705], [2.735, 10.364, 0.282], [0.821, 2.954, 3.67], [1.522, 6.799, 5.43], [2.292, 4.262, 7.963], [2.081, 7.615, 1.72], [6.256, 0.13, 10.694], [7.894, 7.69, 8.151], [10.116, 5.392, 4.274], [1.517, 4.318, 0.319], [3.979, 3.388, 2.636], [9.063, 3.585, 1.161], [8.965, 0.157, 8.078], [5.748, 6.638, 2.061]]}}, "structure_relaxed_by_dft": {"cubic_cell_side_angstrom": 11.144, "positions_angstrom": {"Al": [[1.327, 10.702, 3.491], [5.724, 4.577, 7.938], [7.067, 5.854, 5.359], [2.612, 1.775, 5.546], [10.03, 6.557, 1.144], [4.399, 1.447, 8.178], [4.121, 4.811, 5.787]], "Ge": [[9.595, 10.593, 4.67], [4.681, 3.228, 10.466], [10.751, 0.564, 1.235], [6.894, 1.721, 6.55], [5.529, 9.855, 7.494]], "O": [[9.949, 1.994, 0.694], [10.354, 0.74, 9.146], [2.406, 5.869, 1.111], [5.884, 4.873, 6.154], [1.244, 2.591, 8.135], [6.31, 6.675, 0.202], [9.881, 6.509, 2.903], [9.055, 7.949, 0.685], [9.635, 10.437, 1.515], [0.823, 2.051, 5.298], [2.17, 9.907, 2.141], [4.243, 4.389, 4.09], [2.812, 2.215, 3.821], [8.219, 3.731, 10.567], [0.388, 7.514, 1.055], [10.833, 4.877, 0.645], [1.893, 3.612, 2.178], [5.738, 2.593, 7.606], [7.125, 0.216, 1.332], [5.347, 4.82, 1.943], [2.727, 0.304, 9.806], [8.722, 6.739, 9.624], [6.84, 11.068, 6.897], [8.713, 0.692, 3.775], [8.445, 5.493, 1.078], [3.291, 6.33, 5.505], [8.461, 1.92, 7.254], [4.569, 10.658, 0.433], [8.812, 9.324, 8.161], [1.136, 2.562, 10.766], [1.319, 5.522, 7.043], [8.452, 9.215, 4.63], [4.026, 5.059, 7.756], [5.567, 9.062, 5.832], [4.181, 7.511, 2.136], [5.76, 1.958, 10.87], [1.18, 10.917, 7.861], [1.967, 4.895, 9.736], [0.805, 11.137, 0.085], [2.669, 8.565, 11.085], [10.214, 3.605, 3.014], [7.743, 0.459, 9.52], [7.724, 2.79, 2.211], [7.716, 7.225, 6.292], [7.036, 9.462, 10.747], [3.56, 3.519, 0.581], [0.57, 1.037, 2.676], [3.664, 2.728, 9.121], [1.653, 7.37, 3.564], [11.022, 9.931, 3.999], [6.548, 2.007, 4.887], [0.863, 4.715, 4.462], [5.234, 0.026, 8.875], [6.369, 6.818, 4.007], [7.0, 5.748, 8.386], [5.702, 4.47, 9.813], [3.792, 9.464, 7.628], [5.184, 1.972, 2.581], [9.802, 10.979, 6.337], [3.509, 0.838, 6.802], [6.864, 8.478, 2.325], [2.293, 11.003, 4.934], [6.243, 8.508, 8.396], [8.403, 4.87, 4.881], [1.561, 8.497, 6.213], [10.655, 6.629, 5.518], [3.066, 3.38, 6.263], [6.263, 10.6, 3.721]], "Ta": [[1.055, 1.188, 9.381], [8.073, 9.375, 1.126], [7.445, 5.495, 10.356], [6.678, 8.871, 4.356], [6.926, 1.207, 3.134], [2.341, 10.154, 6.699], [2.751, 10.34, 0.278], [0.817, 2.932, 3.674], [1.509, 6.784, 5.412], [2.276, 4.256, 7.946], [2.085, 7.606, 1.703], [6.259, 0.141, 10.678], [7.883, 7.68, 8.107], [10.087, 5.369, 4.273], [1.503, 4.312, 0.321], [3.961, 3.385, 2.62], [9.032, 3.578, 1.174], [8.954, 0.174, 8.044], [5.745, 6.62, 2.041]]}}, "run_times": ["melt and quench on the learned potential PET-MAD-S 1.6, 6 runs (98 to 99 atoms): 4,242 to 9,562 s each on 4 vCPUs (AMD EPYC, Intel Xeon).", "r²SCAN+rVV10 relaxation in VASP, 6 runs (98 to 99 atoms): 467 to 1,214 s each on 16 vCPUs (AMD EPYC, Intel Xeon).", "r²SCAN response to a field in VASP, 4 runs (98 to 99 atoms): 1,089 to 2,087 s each on 16 vCPUs (AMD EPYC, Intel Xeon).", "r²SCAN+rVV10 force constants in VASP, 4 runs (98 to 99 atoms): 824 to 1,042 s each on 16 vCPUs (AMD EPYC, Intel Xeon).", "r²SCAN+rVV10 elastic constants in VASP, 6 runs (98 to 99 atoms): 1,402 to 2,928 s each on 16 vCPUs (AMD EPYC, Intel Xeon).", "HSE06 levels in VASP, 4 runs (98 to 99 atoms): 191 to 351 s each on 16 vCPUs (AMD EPYC, Intel Xeon).", "r²SCAN optical spectrum in VASP, 4 runs (98 to 99 atoms): 510 to 850 s each on 16 vCPUs (AMD EPYC, Intel Xeon)."]}